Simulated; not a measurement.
{"formula": "NaTlFe2Cl8", "space_group": "C2/m", "property": "effective masses", "method": {"name": "r²SCAN+U+rVV10 without spin–orbit coupling or phonons, as the bare bands' conductivity masses, averaged over each edge's carriers at 300 K", "program": "The DFT code and BoltzTraP2 26.3.1"}, "notes": ["A carrier's mass is the harmonic mean over directions.", "The distance to the next band is the least at one k-point, among the states within 0.1 eV of the edge.", "The masses are averaged over magnetic domains.", "Spin–orbit coupling on its heavy atoms can change the masses markedly.", "The moments are held in their order, which a real crystal may have lost at 300 K. Another order, even of nearly the same energy, can halve or double a heavy mass.", "Values are capped at 50 mₑ. A heavier mass is only rough, and the interpolation's noise can make it far too light.", "These masses can depend strongly on the U, and with the same U two codes differed by a quarter in one of our tests. Real carriers in such a crystal may hop as small polarons, which are left out.", "The remaining notes are on the crystal's structure and ground state.", "In our tests on five chlorides and bromides, the gap in r²SCAN with a U was up to 1.5 eV too narrow.", "r²SCAN+U+rVV10 can choose the wrong magnetic order, or give one to a crystal that really has none."], "caution": "Some of these results are doubtful; see the notes after them.", "values": {"electron_mass_mₑ": "over 50", "electron_masses_by_direction_mₑ": {"at 7° from the normal to the bc plane": "over 50", "along b": "over 50", "at 7° from c": "over 50"}, "electron_density_of_states_mass_mₑ": 23, "effective_density_of_conduction_states_at_300_K_per_cm3": 2.8e+21, "distance_to_the_next_conduction_band_of_its_spin_eV": 0.0, "hole_mass_mₑ": 10, "hole_masses_by_direction_mₑ": {"at 16° from [10−1]": 7.2, "along b": 9.2, "at 21° from [101]": 21}, "hole_density_of_states_mass_mₑ": 9.7, "effective_density_of_valence_states_at_300_K_per_cm3": 7.5e+20, "distance_to_the_next_valence_band_of_its_spin_eV": 0.0}, "structure": {"cell": {"a": 10.137, "b": 7.298, "c": 9.294, "beta": 97.72}, "sites": [["Na", "2a", 0, 0, 0], ["Tl", "2c", 0, 0, 0.5], ["Fe", "4i", 0.4045, 0, 0.226], ["Cl", "4i", 0.2703, 0, 0.0202], ["Cl", "4i", 0.3132, 0, 0.4279], ["Cl", "8j", -0.033, 0.2525, 0.7727]], "relaxed_in": "r²SCAN+U+rVV10 (U = 2.5 eV on Fe)", "starting_structure": "a calculated one from the Alexandria database"}, "ground_state": {"method": "r²SCAN+U+rVV10", "program": "dft", "energy_above_hull_meV_per_atom": 25, "magnetic_order": "antiferromagnetic"}, "notes_on_the_results": {"notes": ["Electrons: 73 mₑ at 7° from the normal to the bc plane, 87 along b and 110 at 7° from c, with a harmonic mean of 87. Their density-of-states mass, with all bands and valleys, is 23.2 mₑ. At the edge's own wavevector, the next band of its spin lies 0.03 eV higher. Among the states within 0.1 eV of the edge, that vertical distance falls to zero.", "The magnetic cell is twice as large as the crystal's primitive cell. That folds the bands, so the next band can be the same one, brought from another wavevector."], "on_the_method": {"known_error": "We have no test on magnets or on bands as narrow as its electrons' and holes', whose masses depend strongly on the functional and the U, and whose real carriers often hop as small polarons."}}, "run_times": {"this_property": ["r²SCAN+U+rVV10 single point with band energies, 6 runs (24 atoms, 64 k-points, spin-polarised): from 44 s (bands at 1 k-point) to 6.3 min (bands at 320 k-points) on 16 vCPUs (Intel Xeon), summing to 16 min.", "BoltzTraP2, band interpolation and Boltzmann transport (24 atoms, 34 bands, 413 irreducible k-points): 8 s on 4 vCPUs (AMD EPYC).", "Together these used 4.2 vCPU-hours."]}}